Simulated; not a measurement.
{"formula": "AgF", "space_group": "P6_3/mcm", "property": "band gap", "method": {"name": "HSE06, without phonons or spin–orbit coupling, but for the values that name the coupling", "program": "dft", "known_error": "In our tests on 80 compounds of Cu or Ag, HSE06 missed the measured gap by 0.35 eV on average, and was usually too narrow."}, "notes": ["HSE06's band edges were sought on its k-mesh, at points where the ground state's bands lie at or near their edges, and where its own levels pointed to a narrower gap. So a place that symmetry doesn't fix is usually taken from those bands, and is only rough.", "Coordinates of k are in the reciprocal axes of the conventional cell."], "caution": "The crystal's structure or ground state is in some doubt; see the notes after the results.", "structure": {"cell": {"a": 6.596, "c": 5.059}, "sites": [["Ag", "6g", 0.2574, 0, 0.25], ["F", "6g", 0.6097, 0, 0.25]], "relaxed_in": "r²SCAN", "starting_structure": "a calculated one from the Alexandria database"}, "values": {"band_gap_eV": 1.67, "gap_type": "indirect", "valence_top_at": "M", "conduction_bottom_at": "Γ", "least_direct_gap_eV": 2.07, "least_direct_gap_at": "near k = (0.12, 0, 0)", "band_gap_with_spin_orbit_eV": 1.64}, "measured": ["Measured on AgF (Fm-3m): band gap 2.8 eV.", "Measured on AgF (Fm-3m): smallest direct gap 4.63 eV (single crystal, direct transition at zone centre)."], "ground_state": {"method": "r²SCAN", "program": "dft", "energy_above_hull_meV_per_atom": 61, "band_gap_eV": 0.62, "magnetic_order": "none"}, "notes_on_the_results": {"notes": ["The gap with spin–orbit coupling is HSE06's, less the 0.03 eV that the coupling takes from the gap in r²SCAN on this structure.", "The remaining notes are on the crystal's structure and ground state.", "The crystal lies 61 meV per atom above another structure of this formula, one from our own calculations in space group P6_3/mmc.", "Another structure of this formula, a measured one (COD 9008598) in space group Fm-3m, lies 41 meV per atom below the crystal."]}, "run_times": {"this_property": ["HSE06 single point with band energies (12 atoms, 96 k-points, bands at 3 k-points): 41 s on 16 vCPUs (Intel Xeon).", "r²SCAN+SOC single point with band energies (12 atoms, 96 k-points, with a search for the band edges over many further k-points): 10 s on 16 vCPUs (Intel Xeon).", "Together these used 14 vCPU-minutes.", "Of these, the runs added for a study of the band edges with spin–orbit coupling (methods run: r²SCAN+SOC) used 2.7 vCPU-minutes.", "A calculation may also rest on runs that weren't added for it."]}}